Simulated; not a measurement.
{"formula": "CaMg3SiN4", "space_group": "I4_1/a", "property": "point defect", "of": {"defect": "Ca on Mg's site", "site": ["Mg", "16f", 0.0067, 0.3841, 0.3221]}, "method": {"name": "DD-RSH-CAM supercell at one k-point, with the atoms held where r²SCAN left them after a search in PBEsol, and corrected for its size", "program": "VASP 6.6.1, with our DFT code for the band gap and the permittivities, and pydefect 0.10.1 for the correction"}, "notes": ["An electron that might trap itself beside it wasn't sought. Only the nearest neighbours are listed, so longer bonds may be left out.", "The remaining notes are on the crystal's structure and ground state.", "The gap in r²SCAN is typically 20 to 30% too narrow, by our tests."], "caution": "Some of these results are doubtful; see the notes after them.", "structure": {"origin_choice": 2, "cell": {"a": 11.376, "c": 13.413}, "sites": [["Ca", "16f", 0.2255, 0.0148, 0.4037], ["Mg", "16f", 0.0067, 0.3841, 0.3221], ["Mg", "16f", 0.0155, 0.0886, 0.0605], ["Mg", "16f", 0.0294, 0.094, 0.5612], ["Si", "16f", 0.0399, 0.0693, 0.8032], ["N", "16f", 0.0398, 0.3992, 0.9137], ["N", "16f", 0.0539, 0.4289, 0.699], ["N", "16f", 0.0877, 0.4226, 0.1843], ["N", "16f", 0.0992, 0.42, 0.4537]], "relaxed_in": "r²SCAN", "starting_structure": "a measured one from the Crystallography Open Database"}, "values": {"host_band_gap_eV": 4.36, "stable_charges": [1, 0, -1], "transition_levels": [{"charges": "+1/0", "above_valence_band_eV": 0.64, "below_conduction_band_eV": 3.72}, {"charges": "0/-1", "above_valence_band_eV": 4.29, "below_conduction_band_eV": 0.07}]}, "ground_state": {"method": "r²SCAN", "program": "our DFT code", "energy_above_hull_meV_per_atom": 0, "magnetic_order": "none"}, "notes_on_the_results": {"notes": ["Charges from +2 to −2 were calculated, in a supercell of 72 atoms whose images lie 10.5 Å apart. There, at one mean-value k-point, away from Γ, VASP relaxed 20 defect structures with PBEsol, and then, with r²SCAN, the best at each charge that the defect held. A relaxation stops, often at its first step in the second functional, once it is predicted to gain under 4 meV more in the first or 8 meV in the second, and that gain is counted. One that runs out of steps may have up to 50 meV left. The size correction (after Kumagai and Oba) uses a static permittivity of 12.6 to 15.0 by axis. Of three sites it is on the one that is lowest at a charge of 0, by 0.02 and 0.20 eV in PBEsol. Its other charges were started only there, and on another site its levels may differ.", "VASP then ran DD-RSH-CAM on five of the defect's structures and on the perfect cell, with the atoms held. Those are the states that were stable in r²SCAN or might become so, and the hybrid hasn't tested any other charge. The valence-band top is the perfect cell's highest level, moved by r²SCAN's step from its k-point to the true top, and the gap of 4.4 eV is DD-RSH-CAM's by our DFT code. DD-RSH-CAM's share of exact exchange falls from 100% at short range to 22% at long range, which is the inverse of the crystal's electronic permittivity, and is half way between at 0.4 Å.", "As the Fermi level rises through the gap, the defect's charge goes from +1 to 0, then −1. (+1/0) lies 0.64 eV above the valence-band top and 3.72 eV below the conduction-band bottom. (0/−1) lies 4.29 eV above the valence-band top and 0.07 eV below the conduction-band bottom.", "Counting from the valence-band top, the study from r²SCAN's energies, in HSE06's gap of 3.7 eV, has (+1/0) at 0.46 eV. That puts (+1/0) 3.25 eV below HSE06's conduction-band bottom. That study's energy at a charge of +1 isn't plain r²SCAN's, whose self-interaction tends to spread a carrier. The trapped hole's energy is taken from its orbital, as calculated in the same structure without that carrier.", "At a charge of 0, it has 5 N at 2.24 to 2.50 Å, where Mg had 5 N at 2.08 to 2.57 Å. At a charge of −1, with one unpaired electron and 54% of the atoms' spin on four N, it has 5 N at 2.24 to 2.51 Å, where Mg had 5 N at 2.08 to 2.57 Å. At a charge of +1, with one unpaired electron and 81% of the atoms' spin on two N, it has 5 N at 2.25 to 2.51 Å, where Mg had 5 N at 2.08 to 2.57 Å.", "With self-interaction taken out, the study in r²SCAN traps a hole 0.46 eV from the valence-band top, at a charge of +1. Methods can differ by half an eV or more on such a carrier, even on one structure.", "The level (0/−1) lies so near the conduction-band bottom that the charge −1 may not be stable."], "on_the_method": {"known_error": "This sort of defect wasn't checked systematically, but donors' levels deeper than 0.1 eV were 0.4 eV from measured ones on average, and anion vacancies' 0.2 eV."}}, "run_times": {"this_property": ["Our DFT code, r²SCAN DFPT permittivity and Born charges with their ground state (72 atoms, 16 k-points, further k-points of its own for the field's response): 48 s on 16 vCPUs (AMD EPYC).", "Our DFT code, RPA@r²SCAN dielectric matrix at one q-point with its ground state (72 atoms, 1 k-point, 3,621 empty bands, 100 eV screening cutoff): 4.5 min on 16 vCPUs (AMD EPYC).", "Our DFT code, DD-RSH-CAM single point (72 atoms, 2×2×2 k-mesh): 3.9 min on 32 vCPUs (AMD EPYC).", "Our DFT code, DD-RSH-CAM's screened stand-in single point with band energies (72 atoms, 2×2×2 k-mesh, bands at 1 k-point): 3.5 min on 32 vCPUs (AMD EPYC).", "Our DFT code, r²SCAN single point (72 atoms, 16 k-points): 9 s on 16 vCPUs (AMD EPYC).", "Our DFT code, HSE06 single point with band energies (72 atoms, 2×2×2 k-mesh, bands at 1 k-point): 2.9 min on 32 vCPUs (AMD EPYC).", "Our DFT code, r²SCAN single point with band energies (72 atoms, 3×3×3 k-mesh, bands at 4 k-points): 15 s on 16 vCPUs (AMD EPYC).", "Our DFT code, r²SCAN DFPT Γ-point phonons, permittivity and Born charges with their ground state (72 atoms, 16 k-points, further k-points of its own for the field's response): 6.1 min on 16 vCPUs (AMD EPYC).", "pydefect, finite-size charge corrections, 27 runs: 2 to 5 s each on 4 vCPUs, summing to 68 s.", "Its runs, timed or not, include those on the perfect crystal, and the semilocal search for the defect's structures."]}}